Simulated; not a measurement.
{"formula": "Y2Au3Zn4Ga", "space_group": "P-4m2", "property": "optical response and colour of a metal", "method": {"name": "r²SCAN", "program": "dft", "known_error": "In our tests on 21 metals, its reflectance near 633 nm missed the measured one by 4 percentage points in the median, but by 19 to 28 in copper, TiN and AuAl₂, and in an earlier test by 38 in VN."}, "notes": ["The spectrum is that of independent particles, without local fields or spin–orbit coupling. The free electrons' damping isn't calculated, but taken as 0.1 eV. The transitions between bands are smeared by 0.1 eV, and their lifetimes, which would smooth peaks and dips, are left out.", "A reflectance is a flat surface's at normal incidence, and the colour is that of its mirror reflection in daylight. They and ε are means over polarisations. The film is free-standing and has that mean ε, and the sunlight is AM1.5G. The sphere is far smaller than the wavelength, and a value for a range is a mean over photon energy. The dip is the lowest clear local minimum from 390 to 750 nm, and its place is only rough.", "r²SCAN puts the filled d bands of Au too high, so any transitions from them begin too low, in a true metal by some tenths of an eV.", "The lowest plasmon is taken as the first energy at which ε₁ rises through zero with an ε₂ under 2, or under 5 if that zero is sharp. The strongest peak of energy loss can lie far higher. Over 8 eV ε₁ often grazes zero, so the plasmon can be many eV wide, and another zero could have counted. Its energy hasn't been tested against measurement."], "structure": {"cell": {"a": 4.061, "c": 11.472}, "sites": [["Y", "2g", 0, 0.5, 0.2432], ["Au", "1a", 0, 0, 0], ["Au", "2g", 0, 0.5, 0.6451], ["Zn", "1c", 0.5, 0.5, 0.5], ["Zn", "1d", 0, 0, 0.5], ["Zn", "2g", 0, 0.5, 0.8635], ["Ga", "1b", 0.5, 0.5, 0]], "relaxed_in": "r²SCAN", "starting_structure": "a calculated one from the Alexandria database"}, "values": {"unscreened_plasma_energy_of_free_electrons_eV": 5.79, "least_unscreened_plasma_energy_over_polarisations_eV": 4.43, "polarisation_of_plasmon_and_onset": "across c", "lowest_plasmon_eV": 11.95, "interband_onset_eV": null, "reflectance_percent": {"450 nm": 42, "550 nm": 56, "633 nm": 70, "650 nm": 71}, "permittivity_at_633_nm": {"ε1": -11, "ε2": 9.6}, "dip_in_reflectance": {"wavelength_nm": 420, "reflectance_percent": 40}, "interband_ε2": {"0.5 eV": 96, "0.75 eV": 48, "1 eV": 33, "1.25 eV": 20, "1.5 eV": 14, "2 eV": 8.8, "3 eV": 10, "5 eV": 7.0}, "plasmonic_quality_−ε1/ε2_at_633_nm": 1.1, "colour_CIELAB": {"L*": 81, "a*": 6, "b*": 15, "C*": 16}, "sunlight_absorbed_by_an_opaque_piece_percent": 30, "daylight_through_a_10_nm_film_percent": 43, "width_of_hyperbolic_range_eV": 0.0, "absorption_of_a_small_sphere_in_water_um2_per_um3": {"400 to 700 nm": 25, "700 to 1350 nm": 3.6}, "mean_interband_ε2_from_800_to_2500_nm": 37}, "ground_state": {"method": "r²SCAN", "program": "dft", "energy_above_hull_meV_per_atom": 53, "magnetic_order": "none"}, "notes_on_the_results": {"notes": ["The free electrons' plasma energy is 5.79 eV (6.4 across c and 4.4 along c). The plasmon is given for light polarised across c, where the crystal conducts best. That polarisation's ε₁ first rises through zero at 2.88 eV, but with an ε₂ of 8.4 that is too damped to count as a plasmon. The lowest zero that is sharp, or has little loss, is the plasmon at 11.95 eV.", "Up to 8 eV, the mean ε₂ of the transitions between bands has a local peak of 11 at 3.1 eV. For light polarised across c, the ε₂ of the transitions between bands is already over 1 at 0.3 eV, the lowest energy that is looked at, so no onset is given. A clear window, in which it stays under 1 just above the plasmon, is looked for only where the plasmon lies under 5 eV.", "At 633 nm, depending on the polarisation, it reflects 71% across c and 67% along c, a contrast of 4 points.", "Between 0.5 and 5 eV, a small sphere of it in water absorbs with its most prominent peak at 2.68 eV, where its cross-section for each volume is 33 μm² per μm³ and ε is −2.3 + 7.3i for the polarisation that absorbs most. By 5 eV that cross-section has risen further, to 72. The sphere's plasmon needs ε₁ near −3.5 and a small ε₂.", "From 3.04 eV to 3.73 eV, ε₁ is negative for one polarisation and positive for another, and that is the widest of several such stretches. But to count as hyperbolic it has to be larger in size than ε₂ in both, and no such range is 0.05 eV wide. Within that stretch it comes nearest at 3.44 eV, where ε is −2.7 + 9.0i across c and 2.2 + 11i along c."]}, "run_times": {"this_property": ["r²SCAN single point with independent-particle optics (10 atoms, 324 k-points, 162-point k-mesh for the optics, 140 bands, k·p interpolation between the k-points): 1.8 min on 4 vCPUs (AMD EPYC)."]}}